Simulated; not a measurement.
{"formula": "HfNiSn", "space_group": "F-43m", "property": "self-trapping of a carrier as a small polaron", "of": {"carrier": "electron"}, "method": {"name": "r²SCAN supercell at one k-point, searched from several distortions in PBEsol, with the carrier's self-interaction avoided by taking its energy from an orbital of the distorted, neutral cell and its forces from a run with a twentieth of it", "program": "VASP 6.6.1, with our DFT code for the permittivities", "known_error": "In 34 cases in oxides and halides, of which only three were free holes, it agreed with measurement on whether a carrier traps itself."}, "notes": ["A starting distortion around a single atom was calculated for Ni and Hf, and for no other element. The ions of Ni are kept low-spin, and the method hasn't been tested on them.", "The values leave out spin–orbit coupling.", "The remaining notes are on the crystal's structure and ground state.", "In an intermetallic compound, boride, carbide or silicide of a transition metal, the gap in r²SCAN can be too wide as well as too narrow."], "caution": "The crystal's structure or ground state is in some doubt; see the notes after the results.", "structure": {"cell": {"a": 6.077}, "sites": [["Hf", "4a", 0, 0, 0], ["Ni", "4c", 0.25, 0.25, 0.25], ["Sn", "4b", 0.5, 0.5, 0.5]], "relaxed_in": "r²SCAN", "starting_structure": "a calculated one from the Materials Project"}, "values": {"trapping_energy_eV": 0.0}, "ground_state": {"method": "r²SCAN", "program": "our DFT code", "energy_above_hull_meV_per_atom": 0, "magnetic_order": "none"}, "notes_on_the_results": {"notes": ["The supercell has 48 atoms, and its images lie 10.5 Å apart. In that cell, at one mean-value k-point, away from Γ, VASP relaxed two starting distortions with PBEsol, in which none bound the electron, and then the likeliest of them with r²SCAN. In r²SCAN, at that k-point, the undistorted cell's lowest empty orbital is 65% on Ni, 27% on Hf and 8% on Sn, counting only what lies within spheres about the atoms, which would miss much of it if it is s-like.", "No self-trapped electron was found. From the likeliest starting structure it spread too far to count as localised in both functionals, even when the forces that it exerts on the atoms were artificially increased. So the trapping energy is given as 0. A large polaron, wider than the cell, isn't ruled out.", "The remaining notes are on the crystal's structure and ground state.", "Learned potentials relaxed some other structures of this formula and put them higher, and DFT didn't calculate them, so one may still be lower."]}, "run_times": {"this_property": ["Our DFT code, r²SCAN single point (3 atoms, 6×6×6 k-mesh): 5 s on 4 vCPUs (AMD EPYC).", "Our DFT code, r²SCAN DFPT Γ-point phonons, permittivity and Born charges with their ground state (3 atoms, 7×7×7 k-mesh, further k-points of its own for the field's response): 38 s on 4 vCPUs (Intel Xeon Platinum 8259CL)."]}}